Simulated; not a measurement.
{"formula": "Ag2HgSnS4", "space_group": "I-42m", "property": "Seebeck coefficient against doping and temperature", "of": {"carriers": "electrons"}, "method": {"name": "Boltzmann equation at a constant relaxation time, on r²SCAN's bands with spin–orbit coupling and without rVV10", "program": "The DFT code and BoltzTraP2 26.3.1", "known_error": "In our tests on 18 doped crystals with gaps under 1 eV in r²SCAN, it missed 76 measured coefficients by 24 μV/K in the median, and nine in ten by under 100."}, "notes": ["BoltzTraP2 interpolated the bands from 135 k-points that symmetry leaves distinct, and misses further points near the edges by about 1 meV.", "The undoped values hang on the gap, and the coefficient above all on the assumption that electrons and holes have the same relaxation time. At 300 K they hold only for a perfect crystal, since a real one's defects can outnumber so few carriers.", "Each mass is that of one parabolic band with as many electrons and the same conductivity or Seebeck coefficient. Those are of the electrons alone, and count the undoped crystal's own among them.", "The values without an axis are for grains of all orientations side by side.", "While one sign of carrier conducts, the coefficient depends on how the relaxation time changes with energy, and not on its length. The second set of values has scattering in proportion to the density of states, which in doped crystals missed measurements by more, nearly always falling short, and sometimes had the wrong sign.", "Doping only moves the Fermi level in the static crystal's bands, which is crude at 10²¹ per cm³. Phonon drag and polarons are left out, and whether the crystal can be so doped or so heated isn't calculated.", "The remaining notes are on the crystal's structure and ground state.", "r²SCAN+rVV10 puts Cu's and Ag's filled d levels too high, so such a compound's gap is typically 0.6 to 1.1 eV too narrow, and can close."], "caution": "Some of these results are doubtful; see the notes after them.", "structure": {"cell": {"a": 5.719, "c": 11.889}, "sites": [["Ag", "4d", 0, 0.5, 0.25], ["Hg", "2a", 0, 0, 0], ["Sn", "2b", 0, 0, 0.5], ["S", "8i", 0.2385, 0.2385, 0.3772]], "relaxed_in": "r²SCAN+rVV10", "starting_structure": "a calculated one from the Alexandria database"}, "values": {"net_doping_per_cm3": [1e+18, 1e+19, 1e+20, 1e+21], "seebeck_coefficient_microvolt_per_K": {"300 K": [-185, -66, -25, null], "600 K": [-209, -126, -49, null], "900 K": [-131, -149, -75, null]}, "seebeck_coefficient_with_scattering_by_density_of_states_microvolt_per_K": {"300 K": [-124, -20, 0, null], "600 K": [-173, -56, -2, null], "900 K": [-130, -84, -7, null]}, "seebeck_coefficient_by_axis_microvolt_per_K": {"a": {"300 K": [-184, -65, -24, null], "600 K": [-209, -124, -49, null], "900 K": [-131, -148, -74, null]}, "c": {"300 K": [-189, -69, -25, null], "600 K": [-207, -130, -51, null], "900 K": [-129, -152, -76, null]}}, "conductivity_over_relaxation_time_1e18_per_ohm_m_s": {"300 K": [0.28, 2.0, 11, null], "600 K": [0.36, 1.9, 11, null], "900 K": [1.1, 2.0, 10, null]}, "conductivity_over_relaxation_time_by_axis_1e18_per_ohm_m_s": {"a": {"300 K": [0.3, 2.2, 11, null], "600 K": [0.39, 2.0, 11, null], "900 K": [1.2, 2.1, 11, null]}, "c": {"300 K": [0.23, 1.8, 10, null], "600 K": [0.31, 1.6, 9.8, null], "900 K": [1.0, 1.7, 9.4, null]}}, "undoped_seebeck_coefficient_microvolt_per_K": {"300 K": -381, "600 K": -182, "900 K": -122}, "undoped_seebeck_coefficient_with_scattering_by_density_of_states_microvolt_per_K": {"300 K": -450, "600 K": -209, "900 K": -135}, "undoped_seebeck_coefficient_by_axis_microvolt_per_K": {"a": {"300 K": -389, "600 K": -186, "900 K": -123}, "c": {"300 K": -360, "600 K": -173, "900 K": -119}}, "undoped_conductivity_over_relaxation_time_1e18_per_ohm_m_s": {"300 K": 0.0055, "600 K": 0.25, "900 K": 1.1}, "undoped_conductivity_over_relaxation_time_by_axis_1e18_per_ohm_m_s": {"a": {"300 K": 0.006, "600 K": 0.26, "900 K": 1.1}, "c": {"300 K": 0.0046, "600 K": 0.21, "900 K": 0.94}}, "undoped_carriers_of_each_sign_per_cm3": {"300 K": 1.7e+16, "600 K": 9.6e+17, "900 K": 5.3e+18}, "fermi_level_above_the_conduction_band_bottom_eV": {"300 K": [0.03, 0.16, 0.48, null], "600 K": [-0.01, 0.13, 0.46, null], "900 K": [0.04, 0.11, 0.45, null]}, "conductivity_mass_in_electron_masses": {"300 K": [0.1, 0.14, 0.26, null], "600 K": [0.13, 0.15, 0.27, null], "900 K": [0.16, 0.17, 0.27, null]}, "seebeck_mass_in_electron_masses": {"300 K": [0.085, 0.1, 0.18, null], "600 K": [0.098, 0.11, 0.18, null], "900 K": [0.12, 0.13, 0.19, null]}, "highest_power_factor_over_relaxation_time_1e10_W_per_m_K2_s": {"300 K": 1.0, "600 K": 3.0, "900 K": 5.8}, "doping_at_that_power_factor_per_cm3": {"300 K": 2e+18, "600 K": 1e+19, "900 K": 5e+19}, "seebeck_coefficient_at_that_power_factor_microvolt_per_K": {"300 K": -133, "600 K": -115, "900 K": -94}, "with_a_coefficient_of_at_least_100_microvolt_per_K": {"highest_power_factor_over_relaxation_time_1e10_W_per_m_K2_s": {"900 K": 5.7}, "doping_at_that_power_factor_per_cm3": {"900 K": 4e+19}, "seebeck_coefficient_at_that_power_factor_microvolt_per_K": {"900 K": -100}}, "gap_of_these_bands_eV": 0.28}, "ground_state": {"method": "r²SCAN+rVV10", "program": "dft", "energy_above_hull_meV_per_atom": 21, "magnetic_order": "none"}, "notes_on_the_results": {"notes": ["The undoped crystal's own electrons and holes change the coefficient by 10 μV/K or more up to 10¹⁸ per cm³ at 600 K and up to 10¹⁹ at 900 K, and the second set's often at heavier doping and lower temperature too. Those values hang on the gap, and on giving electrons and holes the same relaxation time. r²SCAN usually makes a gap too narrow. HSE06 gives these bands a gap of 0.96 eV.", "The bands have a gap of 0.28 eV, against a gap of 0.31 eV without spin–orbit coupling.", "Within 0.3 eV of their bottom, the conduction bands have minima at Γ (one valley).", "A null Seebeck coefficient at one doping is where the Fermi level would lie over 0.5 eV beyond the gap, which wasn't calculated.", "The highest power factor is sought among the dopings of 10¹⁷ to 10²¹ per cm³ that give the coefficient the carriers' own sign, and leave the Fermi level within 0.5 eV of the gap. At 900 K its coefficient is under 100 μV/K in size, so the carriers' own conduction of heat would leave a poor thermoelectric."]}, "run_times": {"this_property": ["r²SCAN single point, 2 runs (8 atoms): 8 s (75 k-points) and 12 s (200 k-points) on 4 vCPUs (AMD EPYC).", "r²SCAN single point with band energies, 2 runs (8 atoms, 147 k-points): 10 s (bands at 3 k-points) and 20 s (bands at 70 k-points) on 4 vCPUs (AMD EPYC).", "r²SCAN+SOC single point with band energies, 4 runs (8 atoms, 5×5×5 k-mesh): from 12 s (bands at 12 k-points) to 25 s (bands at 77 k-points) on 16 vCPUs (AMD EPYC), summing to 70 s.", "BoltzTraP2, band interpolation and Boltzmann transport (8 atoms, 10 bands, 135 irreducible k-points): 8 s on 4 vCPUs (AMD EPYC).", "BoltzTraP2, band interpolation and search for valleys (8 atoms, 10 bands, 135 irreducible k-points): 8 s on 4 vCPUs (AMD EPYC).", "Together these used 23 vCPU-minutes."]}}